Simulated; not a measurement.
{"guest": "O", "face": "Pd(111)", "about": "O on the face and between the atoms under it. That bears on whether it gathers at the face of a growing film of Pd, or is buried in it.", "coverage": "3 O atoms in the cell, or 5.0 on each nm². One goes under the face while the others stay on their sites.", "method": "Plane-wave PAW DFT in VASP 6.6.1, with its usual datasets at 450 eV. rev-vdW-DF2 made the structures, from the proposals of the learned potential PET-MAD. RPBE, BEEF-vdW and r²SCAN+rVV10 are single points on those, with all lengths scaled to each one's own lattice. The face is an ideal one, in a small cell with no other defect, and energies are electronic unless they say otherwise. The slab is Pd54, 11.3 Å thick with its lowest 18 atoms held, in a cell of 0.60 nm² by 24.8 Å. Its k-mesh is 3×3 for structures and 4×4 shifted for energies, which are extrapolated from a Gaussian smearing of 0.2 eV, and have a dipole correction. The slab's runs have no spin, and each state was tested for a magnet from one start in rev-vdW-DF2. Against rev-vdW-DF2's, lengths are +1.8% in RPBE, +1.8% in BEEF-vdW, -0.3% in r²SCAN+rVV10. A depth is measured from the surface that a ball of radius 4 Å traces as it rolls over the film's nuclei. An atom is on the face where that is negative, shallow down to 2.15 Å, and deep from there to 4.3 Å.", "search": "PET-MAD relaxed 64 layers on the lone atom's sites, and DFT 1 of them. The layer is the lowest whose atoms all stay apart and on the face. The atom that goes under is PET-MAD's most weakly bound, among those whose removal moves no other by over 0.9 Å, if there are any. PET-MAD relaxed 273 starts of that atom, on the face and under it, and found 32 minima that leave the other atoms on their sites. DFT relaxed the lowest few of each zone. A zone's state is the lowest that ended there. Any structure in which whole planes of the film had slid was set aside, even if lower, since these values are for the unfaulted film. PET-MAD then tried 56 bands between near minima, and 48 pushes of the atom. A top is the highest saddle that DFT converged on the lowest route that was found between two states, and was followed down on both sides. A route may begin at any site on the face whose depth is less than −0.8 Å, since moves along the face are taken to be easier. A lower state or route may exist, and a hop this near the face needn't have the bulk's barrier. Last, as a test, each buried state with a film atom over 0.6 Å off its clean site was shaken at random, by about 0.08 Å an atom, and relaxed again. One such shake can miss an unstable state.", "known_errors": ["Our check against measurements, mostly quoted ones, had only lone atoms in pure metals, with no halogen and only two on a lattice site. It added the interstitials' zero-point energies. For the deepest H's energy against the enthalpy of solution in the bulk, in 14 cases (H), rev-vdW-DF2 was off by a mean 0.11 eV (24% of their mean size), and by 21% in the changes between them, which met our mark. The first figure is 42% in RPBE, 52% in BEEF-vdW and 23% in r²SCAN+rVV10. For the face's state against the deepest, beside the enthalpy of segregation, in 15 cases (C, S, Si and H), rev-vdW-DF2 was off by a mean 0.29 eV (23% of their mean size), and by 56% in the changes between them, which missed our mark. The first figure is 25% in RPBE, 25% in BEEF-vdW and 30% in r²SCAN+rVV10. Those on a lattice site were off by 0.70 eV (50%) and 0.75 eV (79%), against measurements that we had marked beforehand as weak.", "For the barriers against measured ones, most of which are of diffusion in the bulk and were set beside the inner hop's, in 15 cases (C, H, N and O), rev-vdW-DF2 was off by a mean 0.24 eV (18% of their mean size), and by 34% in the changes between them, which missed our mark. The first figure is 17% in RPBE, 19% in BEEF-vdW and 19% in r²SCAN+rVV10.", "In random samples, the differences between a case's states and tops moved by a mean 0.01 eV (1% of their mean size) and at most 0.10 eV, in 174 cases, with two more k-points each way in rev-vdW-DF2. Lone atoms' formation energies then moved by a mean 0.01 eV (1% of their mean size) and at most 0.14 eV, in 171 cases. The Bader charges' grid wasn't tested.", "Our DFT code, a second code with its own datasets, differed on the energies between states and tops by a mean 0.02 eV (1% of their mean size) and at most 0.14 eV, in 122 cases, and in r²SCAN+rVV10 by a mean 0.02 eV (1% of their mean size) and at most 0.15 eV, in 122 cases. It didn't repeat the formation energies.", "On lattice sites, a larger slab moved those differences in rev-vdW-DF2 by a mean 0.11 eV (13% of their mean size) and at most 0.53 eV, in 18 cases, and the formation energies by a mean 0.09 eV (5% of their mean size) and at most 0.59 eV, in 20 cases.", "Between the atoms, a larger slab moved those differences in rev-vdW-DF2 by a mean 0.08 eV (4% of their mean size) and at most 0.37 eV, in 9 cases, and the formation energies by a mean 0.05 eV (4% of their mean size) and at most 0.20 eV, in 9 cases.", "With three times the starts, on the same potential, 1 of 119 states and 1 of 15 tops were new or over 0.05 eV lower."], "states": {"on the face": {"mean_formation_energy_eV": {"from": "H2O less H2, in the gas", "rev-vdW-DF2": 1.01, "RPBE": 1.4, "BEEF-vdW": 1.26, "r²SCAN+rVV10": 1.0, "range": "0.40 eV, 34% of their mean size", "signs": "agree"}, "in_rev-vdW-DF2": {"depth_Å": -1.46, "height_over_the_clean_face's_outermost_atoms_Å": 1.17, "nearest_neighbours_Å": {"Pd": [1.99, 1.99, 1.99]}, "nearest_other_guest_Å": 4.79, "bader_charge_e": -0.64, "largest_move_of_a_film_atom_Å": 0.05, "strain_energy_of_the_film_without_its_guests_on_the_structures_mesh_eV": 0.06, "wavenumbers_cm-1": "369 369 436", "it_and_its_neighbours_Å": "O 0.00 0.00 1.17; Pd 1.41 0.82 0.03; Pd 0.00 -1.63 0.03; Pd -1.41 0.82 0.03; O -4.15 2.39 1.17; O -4.15 -2.39 1.17"}}, "shallow": {"energy_over_that_on_the_face_eV": {"rev-vdW-DF2": 1.05, "RPBE": 0.95, "BEEF-vdW": 0.82, "r²SCAN+rVV10": 0.99, "range": "0.23 eV, 24% of their mean size", "signs": "agree"}, "in_rev-vdW-DF2": {"depth_Å": 0.2, "height_over_the_clean_face's_outermost_atoms_Å": -0.3, "nearest_neighbours_Å": {"Pd": [1.9, 1.94, 1.94, 2.04]}, "nearest_other_guest_Å": 3.84, "bader_charge_e": -0.74, "largest_move_of_a_film_atom_Å": 0.67, "strain_energy_of_the_film_without_its_guests_on_the_structures_mesh_eV": 1.19, "wavenumbers_cm-1": "431 547 624", "it_and_its_neighbours_Å": "O 0.00 0.00 -0.30; Pd -1.43 -0.83 0.64; Pd 1.73 -0.77 0.13; Pd 0.20 1.88 0.13; Pd 0.12 0.07 -2.33; O 1.52 -3.91 1.21; O -2.95 -1.70 1.46"}}, "deep": {"energy_over_that_on_the_face_eV": {"rev-vdW-DF2": 1.79, "RPBE": 1.67, "BEEF-vdW": 1.52, "r²SCAN+rVV10": 1.74, "range": "0.27 eV, 16% of their mean size", "signs": "agree"}, "in_rev-vdW-DF2": {"depth_Å": 3.73, "height_over_the_clean_face's_outermost_atoms_Å": -3.69, "nearest_neighbours_Å": {"Pd": [1.95, 1.95, 1.95, 1.97]}, "nearest_other_guest_Å": 5.3, "bader_charge_e": -0.69, "largest_move_of_a_film_atom_Å": 0.54, "strain_energy_of_the_film_without_its_guests_on_the_structures_mesh_eV": 1.37, "wavenumbers_cm-1": "495 499 516", "it_and_its_neighbours_Å": "O 0.00 0.00 -3.69; Pd 1.52 0.88 -4.54; Pd -1.53 0.88 -4.53; Pd -0.01 -1.76 -4.53; Pd 0.00 0.00 -1.72; O -2.91 -1.68 1.33; O 1.43 0.83 1.34"}}}, "barriers": {"rates": "By transition-state theory for one atom, at kT/h over the highest in free energy of the top and the two states, with no tunnelling or count of equivalent paths. Only that atom vibrates, harmonically and as in rev-vdW-DF2, with modes under 50 cm⁻¹ raised to that. At a top it has the two modes across its own motion.", "°C": [200, 300, 400], "from the face to the shallow state": {"route": "PET-MAD's route has 1 saddle.", "inward": {"barrier_eV": {"rev-vdW-DF2": 1.2, "RPBE": 1.03, "BEEF-vdW": 0.93, "r²SCAN+rVV10": 1.19, "range": "0.27 eV, 25% of their mean size"}, "rev-vdW-DF2_zero_point_change_to_the_top_eV": 0.01, "rev-vdW-DF2_prefactor_at_300_°C_per_s": "4.6e+12", "log10_rate_constant_per_s": {"rev-vdW-DF2": [-0.2, 2.0, 3.6], "RPBE": [1.6, 3.6, 4.9], "BEEF-vdW": [2.7, 4.4, 5.7], "r²SCAN+rVV10": [-0.1, 2.1, 3.7], "range": [2.9, 2.4, 2.1]}}, "outward": {"barrier_eV": {"rev-vdW-DF2": 0.15, "RPBE": 0.07, "BEEF-vdW": 0.11, "r²SCAN+rVV10": 0.2, "range": "0.13 eV, 98% of their mean size"}, "rev-vdW-DF2_zero_point_change_to_the_top_eV": -0.02, "rev-vdW-DF2_prefactor_at_300_°C_per_s": "7.4e+12", "log10_rate_constant_per_s": {"rev-vdW-DF2": [11.5, 11.7, 11.9], "RPBE": [12.3, 12.4, 12.5], "BEEF-vdW": [11.9, 12.1, 12.2], "r²SCAN+rVV10": [11.0, 11.3, 11.6], "range": [1.3, 1.1, 0.9]}}, "top_in_rev-vdW-DF2": {"depth_Å": -0.27, "height_over_the_clean_face's_outermost_atoms_Å": 0.19, "nearest_neighbours_Å": {"Pd": [1.87, 1.92, 1.92]}, "nearest_other_guest_Å": 3.8, "bader_charge_e": -0.76, "largest_move_of_a_film_atom_Å": 0.93, "strain_energy_of_the_film_without_its_guests_on_the_structures_mesh_eV": 1.37, "wavenumbers_cm-1": "577 691", "it_and_its_neighbours_Å": "O 0.00 0.00 0.19; Pd -1.52 -0.87 0.86; Pd 0.22 1.90 0.05; Pd 1.75 -0.76 0.05; O 1.53 -3.90 1.18; O -3.10 -1.79 1.46"}, "minima_on_its_two_sides_in_rev-vdW-DF2": {"outer": {"is": "on the face", "depth_Å": -1.43, "eV_against_the_top_on_the_structures_mesh": -0.88}, "inner": {"is": "shallow", "depth_Å": 0.19, "eV_against_the_top_on_the_structures_mesh": -0.15}}}, "from the shallow state to the deep state": {"route": "PET-MAD's route has 5 saddles, of which DFT tried the highest 4.", "inward": {"barrier_eV": {"rev-vdW-DF2": 1.72, "RPBE": 1.57, "BEEF-vdW": 1.55, "r²SCAN+rVV10": 1.78, "range": "0.23 eV, 14% of their mean size"}, "rev-vdW-DF2_zero_point_change_to_the_top_eV": -0.02, "rev-vdW-DF2_prefactor_at_300_°C_per_s": "7.4e+12", "log10_rate_constant_per_s": {"rev-vdW-DF2": [-5.3, -2.1, 0.1], "RPBE": [-3.6, -0.7, 1.3], "BEEF-vdW": [-3.5, -0.6, 1.4], "r²SCAN+rVV10": [-5.9, -2.6, -0.3], "range": [2.4, 2.0, 1.7]}}, "outward": {"barrier_eV": {"rev-vdW-DF2": 0.98, "RPBE": 0.85, "BEEF-vdW": 0.85, "r²SCAN+rVV10": 1.04, "range": "0.19 eV, 20% of their mean size"}, "rev-vdW-DF2_zero_point_change_to_the_top_eV": -0.02, "rev-vdW-DF2_prefactor_at_300_°C_per_s": "7.0e+12", "log10_rate_constant_per_s": {"rev-vdW-DF2": [2.5, 4.3, 5.6], "RPBE": [3.9, 5.5, 6.6], "BEEF-vdW": [3.9, 5.5, 6.6], "r²SCAN+rVV10": [2.0, 3.9, 5.2], "range": [1.9, 1.6, 1.4]}}, "top_in_rev-vdW-DF2": {"depth_Å": 1.8, "height_over_the_clean_face's_outermost_atoms_Å": -1.97, "nearest_neighbours_Å": {"Pd": [1.89, 1.89, 1.89]}, "nearest_other_guest_Å": 3.15, "bader_charge_e": -0.72, "largest_move_of_a_film_atom_Å": 0.3, "strain_energy_of_the_film_without_its_guests_on_the_structures_mesh_eV": 1.63, "wavenumbers_cm-1": "627 629", "it_and_its_neighbours_Å": "O 0.00 0.00 -1.97; Pd -1.63 -0.94 -2.18; Pd 0.00 1.88 -2.18; Pd 1.63 -0.94 -2.18; O 0.00 4.78 1.36; O 0.00 0.00 1.18"}, "minima_on_its_two_sides_in_rev-vdW-DF2": {"outer": {"is": "shallow", "depth_Å": 1.25, "eV_against_the_top_on_the_structures_mesh": -0.45}, "inner": {"is": "deep", "depth_Å": 2.56, "eV_against_the_top_on_the_structures_mesh": -0.75}}}}, "run_times": ["rev-vdW-DF2 single points on a crystal at several volumes in VASP (1 atoms): 374 s on 16 vCPUs (AMD EPYC).", "RPBE single points on a crystal at several volumes in VASP (1 atoms): 25 s on 16 vCPUs (AMD EPYC).", "BEEF-vdW single points on a crystal at several volumes in VASP (1 atoms): 225 s on 16 vCPUs (Intel Xeon).", "r²SCAN+rVV10 single points on a crystal at several volumes in VASP (1 atoms): 84 s on 16 vCPUs (AMD EPYC).", "a search with the learned potential PET-MAD, 9 runs (54 to 57 atoms): 18 to 2,071 s each on 16 vCPUs (AMD EPYC, Intel Xeon).", "rev-vdW-DF2 relaxation of a slab in VASP, with the learned potential PET-MAD choosing the steps, 13 runs (54 to 57 atoms): 638 to 1,807 s each on 16 vCPUs (AMD EPYC, Intel Xeon).", "rev-vdW-DF2 single point on a slab in VASP, with Bader's charges by critic2, 9 runs (54 to 57 atoms): 624 to 1,217 s each on 16 vCPUs (AMD EPYC, Intel Xeon).", "RPBE, BEEF-vdW and r²SCAN+rVV10 single points on a slab in VASP, 6 runs (54 to 57 atoms): 1,892 to 4,628 s each on 16 vCPUs (AMD EPYC, Intel Xeon).", "rev-vdW-DF2 test for spin in VASP (54 atoms): 1,573 s on 16 vCPUs (AMD EPYC).", "rev-vdW-DF2 test for spin, force constants of a guest, and single point without it in VASP, 6 runs (57 atoms): 3,006 to 4,448 s each on 16 vCPUs (AMD EPYC, Intel Xeon).", "rev-vdW-DF2 search for a saddle in VASP, with the learned potential PET-MAD choosing the steps, 5 runs (57 atoms): 1,260 to 2,236 s each on 16 vCPUs (AMD EPYC, Intel Xeon).", "rev-vdW-DF2 relaxations from a saddle's two sides in VASP, with the learned potential PET-MAD choosing the steps, 2 runs (57 atoms): 2,728 to 3,674 s each on 16 vCPUs (AMD EPYC).", "rev-vdW-DF2 relaxation of a molecule, and its single points in four functionals, in VASP, 2 runs (2 to 3 atoms): 132 to 209 s each on 16 vCPUs (AMD EPYC)."]}